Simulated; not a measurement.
{"formula": "YFe2GeP", "space_group": "I4mm", "property": "magnetic moments under pressure", "method": {"name": "r²SCAN, from cells of slightly less and more volume with the shape and atoms relaxed, at 0 K", "program": "dft", "known_error": "In our tests of r²SCAN on three strongly magnetic metals, the net moment's fall with pressure was within 12% of the measured one in two of them, but three times too small in YFe₂, and in 29 crystals whose d ln m/d ln V was 1 or more, another meta-GGA found no magnetic order in half, and typically differed by a factor of two in the rest."}, "notes": ["The remaining notes are on the crystal's structure and ground state.", "r²SCAN puts the magnetic metals Cr, Fe and Co too low in energy beside many of their compounds, so one that has been made can seem unstable, most of all where that element is among its competing phases.", "r²SCAN can give a metal moments that are too large, or that the real one lacks, and can choose the wrong order."], "values": {"log_moment_slope_with_log_volume": 0.65, "hydrostatic_bulk_modulus_GPa": 125}, "structure": {"cell": {"a": 3.864, "c": 10.463}, "sites": [["Y", "2a", 0, 0, 0], ["Fe", "4b", 0, 0.5, 0.2395], ["Ge", "2a", 0, 0, 0.3799], ["P", "2a", 0, 0, 0.6137]], "relaxed_in": "r²SCAN", "starting_structure": "a calculated one from the Open Quantum Materials Database"}, "ground_state": {"method": "r²SCAN", "program": "dft", "energy_above_hull_meV_per_atom": 137, "magnetic_order": "ferromagnetic"}, "notes_on_the_results": {"notes": ["With 2% less and more volume (steps of 0.02 in ln V), and the shape and atoms relaxed, in the same magnetic order, the pressure changes by +2.61 and −2.37 GPa, which is a bulk modulus of 125 GPa. Each 1% of volume changes a by 0.32% and c by 0.35%.", "The integral of the spin density's size, which is 1.17 μB per atom, changes by −1.33% when squeezed and by +1.26% when stretched, so d ln m/d ln V is 0.65. The net moment changes by −0.046 and +0.041 μB per formula unit."]}, "run_times": {"this_property": ["r²SCAN relaxation in a fixed cell, 5 runs (5 atoms, 1,125 k-points, spin-polarised): from 11 s (1 step) to 19 s (3 steps) on 16 vCPUs (AMD EPYC), summing to 72 s."]}}